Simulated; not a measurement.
{"what": "Modifying a surface, as before an etch: added Cl, on bare β-Si₃N₄(10-10)", "coverage": "4 Cl atoms in the cell, which is 3.0 per nm², or 2/3 for each (1×1) cell of the unreconstructed face", "series": "The coverage changes, through 2, 4, 6, 8, 12 and 18 in the cell.", "method": "Plane-wave PAW DFT in our DFT code, with a smooth cutoff centred on 570 eV, a Γ-centred 2×2 mesh, a dipole correction, and Gaussian smearing of 0.02 eV, extrapolated to zero. Slabs and gases were relaxed in r²SCAN+rVV10. RPBE, rev-vdW-DF2 and HSE06 are single points on the r²SCAN+rVV10 structures and lattice, and of those only rev-vdW-DF2 has dispersion. The cell keeps the untreated lattice, so a modified layer can be strained. Energies have no zero-point, thermal or spin–orbit terms, and none is a barrier. Each slab's energy had a search for lower electronic states, spin-polarised ones included (a lighter one in HSE06). Each gas is the lowest of a few shapes, in each functional's own lowest spin, which needn't be the measured ground state.", "starting_surface": "H₁₂N₄₈Si₃₆, over 132.4 Å². The slab was cut from the bulk crystal, with six planes of Si. Its lowest layers are held at the bulk's places, and their cut bonds are capped with H. Its top was annealed with the learned potential PET-MAD-S 1.6, and r²SCAN+rVV10 then chose among several forms. This is the cleaved face, on which half of the threefold Si atoms have sunk towards a fourth N. It has states in the gap.", "search": "Basin hopping with short anneals, on the learned potentials PET-MAD-XS and PET-MAD-S (1.6), which have no spin, tried 5,604 structures, with the added atoms on the surface, in its bonds and beneath it. From the lowest, 400 more were tried on another learned potential. The lowest structures at a lower coverage (repeated at other sites) were also tried here, first on a learned potential. The surface's own atoms could move, but none was added or lost. A structure didn't count if a molecule had come off, if two like added atoms had bonded, if one lay among the held atoms, or if it stood over 6 Å above the starting top. DFT calculated 12 of them and relaxed 5, with PET-MAD-S choosing the optimiser's steps. DFT ranked them without spin, apart from the few that had a search for lower states, and then tried 1 of the others again with spin. The lowest in this cell needn't be the real surface's form, nor one that it can reach.", "known_errors": "This surface's values haven't been checked against measurements. On elemental metals, r²SCAN+rVV10 overbound 14 measured adatoms by a mean 12% of their bonds (0.41 eV), and RPBE erred by 5%. Against nine measured enthalpies of reactions among main-group gases, the bare electronic energies were off by a mean 2% (0.16 eV) in r²SCAN+rVV10, 8% in RPBE, 5% in rev-vdW-DF2 and 2% in HSE06. Against four of tungsten's fluorides, which also lack spin–orbit coupling, r²SCAN+rVV10 overbound by a mean 7% (0.9 eV). Removal energies haven't been checked against measurements, and aren't etch rates. They can jump by several eV between coverages, with how well the hole heals. Of about 1,600 whose remaining atoms another calculation also reached, a fifth were over 10% lower with the rest in its lowest known form. RPBE's removal energies can be far below the others'. In one test each on Si, TiN and HfO₂, relaxing the slabs in RPBE at its own volume raised them by 1, 5 and 19% (up to 0.65 eV), which closed under a fifth of that difference. A second search, twice as hard and from another seed, ended over 0.05 eV a cell above or below the first in 3 of 78 plain overlayers, and in 33 of 76 rebuilt layers. Those 33 differed by a median 3% of the mean reaction energy (0.04 eV), and four by over 10%. On the same structures and one k-point, VASP differed from our DFT code by a mean 0.7% in both 173 reaction energies (0.01 eV) and 100 removal energies (0.03 eV). Lower structures can still have been missed. A rebuilt layer's shift of levels depends on the structure that its search ended in, which all the methods share. In 76 such layers a second search moved it by a mean 22% (0.24 eV) in r²SCAN+rVV10, and by up to 2 eV, with a change of sign. It moved 78 plain overlayers' shifts by a mean 4%, and seven of those by 0.05 to 0.5 eV.", "lowest_structure_in_r²SCAN+rVV10": "Back bonds broken in the cell: 3. Added atoms that lie beneath a neighbour: 0. New bonds among the surface's own atoms: 2 N–N.", "reaction_energies_eV (negative is downhill)": [{"reaction": "1/2 Cl₂(g) → Cl(surface)", "mean_from_the_starting_surface": {"r²SCAN+rVV10": -3.2, "RPBE": -2.86, "rev-vdW-DF2": -3.03, "HSE06": -3.07}, "methods_on_its_sign": "they agree", "mean_from_2_to_4_in_the_cell": {"r²SCAN+rVV10": -3.02, "RPBE": -2.73, "rev-vdW-DF2": -2.94, "HSE06": -3.12}}, {"reaction": "Cl(g) → Cl(surface)", "mean_from_the_starting_surface": {"r²SCAN+rVV10": -4.51, "RPBE": -4.15, "rev-vdW-DF2": -4.45, "HSE06": -4.37}, "methods_on_its_sign": "they agree"}, {"reaction": "HCl(g) → Cl(surface) + 1/2 H₂(g)", "mean_from_the_starting_surface": {"r²SCAN+rVV10": -2.24, "RPBE": -1.95, "rev-vdW-DF2": -2.17, "HSE06": -2.09}, "methods_on_its_sign": "they agree"}], "the_modified_layer": {"about": "All in r²SCAN+rVV10, as means over each group. For the surface's own atoms, two numbers are the values before and after the modification. Bonds are judged by distance. A back bond joins two of the starting surface's atoms, other than H and terminal groups, and counts as broken once it's 25% longer or another atom has gone into it. ICOHP (more negative for a stronger covalent bond, and not a bond energy) and the bond order ICOBI come from our DFT code's own, still provisional projection, and compare only between bonds of the same elements. Bader's charges are left out where their basins are in doubt. Löwdin's depend on the projection, and show only trends.", "added_atoms": [{"atoms": "4 Cl, bonded to 1 Si", "height_over_those_Å": 2.01, "Bader_charge_e": -0.78, "Löwdin_charge_e": -0.22, "Cl–Si": {"length_Å": 2.04, "ICOHP_eV": -7.85, "ICOBI": 0.89}}], "lowest_and_highest_added_atom_over_the_starting_top_Å": [2.43, 2.5], "mean_distance_to_the_nearest_like_added_atom_Å": {"Cl": 3.47}, "the_surface's_atoms": [{"atoms": "4 Si, bonded to 1 Cl of the added atoms", "rise_Å": 0.76, "Bader_charge_e": [3.11, 3.18], "change_of_Löwdin_charge_e": -0.09, "back_bonds_an_atom": {"before": 3.5, "kept": 3.0, "broken": 0.5}, "kept_back_bonds": {"to": "N", "length_Å": [1.666, 1.73], "ICOHP_eV": [-9.27, -7.99], "ICOBI": [0.965, 0.791]}}], "broken_back_bonds_in_the_cell": 3}, "levels_eV": {"about": "The edges are the highest filled and lowest empty levels on the mesh, from the vacuum over the top face. The whole slab's are often states of its untreated back, so the upper half's take only levels with a third or more of their weight above about the starting slab's middle, and can jump by 1 eV or more as a level crosses that share. They are a thin slab's, which may be surface states, and aren't the bulk's ionisation energy or electron affinity.", "edges": {"r²SCAN+rVV10": {"before": {"whole_slab": [-5.14, -3.24], "upper_half": [-5.14, -3.24]}, "after": {"whole_slab": [-6.43, -3.25], "upper_half": [-6.43, -3.25]}}, "HSE06": {"before": {"whole_slab": [-5.7, -2.94], "upper_half": [-5.7, -2.94]}, "after": {"whole_slab": [-7.12, -2.86], "upper_half": [-7.12, -2.86]}}}, "rise_of_the_vacuum_level_over_the_held_atoms'_potential": {"r²SCAN+rVV10": -0.07, "RPBE": -0.02, "rev-vdW-DF2": -0.08, "HSE06": -0.06}}, "other_structures": {"others_that_r²SCAN+rVV10_relaxed_to_within_0.01_to_0.2_eV_a_cell": 1}, "structure": {"about": "Relaxed in r²SCAN+rVV10, in Cartesian Å, and without its 36 deepest atoms.", "cell": [[11.558, 0.0, 0.0], [-1.572, 11.451, 0.0], [0.0, 0.0, 26.0]], "added": ["Cl 5.73 5.10 10.88", "Cl -0.84 10.82 10.88", "Cl 9.67 1.65 10.81", "Cl 3.10 7.38 10.81"], "others": ["Si -0.88 11.12 8.86", "Si 5.69 5.39 8.86", "Si 3.41 7.23 8.80", "Si 9.97 1.50 8.80", "N 5.08 6.96 8.43", "N 0.09 1.23 8.43", "N 4.67 10.90 8.40", "N -0.32 5.18 8.40", "N 0.75 10.75 8.33", "N 7.32 5.03 8.33", "Si 1.25 9.16 8.25", "Si 7.82 3.44 8.25", "N 3.62 1.84 8.23", "N 8.61 7.57 8.23", "N 7.42 8.62 8.21", "N 2.43 2.89 8.21", "N 8.95 0.26 8.18", "N 2.38 5.98 8.18", "N 6.69 2.21 8.18", "N 0.13 7.94 8.18", "N 2.84 8.74 8.15", "N 9.41 3.01 8.15", "N 4.68 4.26 8.10", "N 9.68 9.99 8.10", "Si 7.26 0.55 7.73", "Si 0.70 6.27 7.73", "Si 5.06 2.65 7.68", "Si 10.06 8.37 7.68", "Si 8.02 10.18 7.67", "Si 3.02 4.46 7.67", "Si 3.89 9.94 7.35", "Si 10.46 4.21 7.35", "Si 6.04 7.93 7.32", "Si 1.05 2.21 7.32", "Si 3.19 0.42 7.29", "Si 8.18 6.15 7.29", "N 2.71 10.86 6.39", "N 9.27 5.13 6.39", "N 4.96 8.92 6.39", "N -0.03 3.20 6.39", "N 1.97 1.14 6.32", "N 6.96 6.86 6.32", "N 7.26 0.61 5.96", "N 0.69 6.33 5.96", "N 5.07 2.51 5.94", "N 10.06 8.23 5.94", "N 7.88 10.15 5.93", "N 2.89 4.42 5.93", "Si 6.14 1.52 5.00", "Si 6.75 11.06 5.00", "Si 3.95 3.42 5.00", "Si 8.94 9.15 5.00", "Si -0.43 7.24 5.00", "Si 1.76 5.33 5.00", "Si 2.61 10.73 4.63", "Si 4.80 8.82 4.63", "Si 2.00 1.19 4.63", "Si 6.99 6.91 4.63", "Si 9.18 5.00 4.63", "Si -0.19 3.10 4.63"]}, "run_times": ["r²SCAN+rVV10 relaxation of the starting surface in our DFT code, with other functionals' single points (96 atoms): 328 s on 16 vCPUs (AMD EPYC).", "r²SCAN+rVV10 relaxations of a gas in our DFT code, with other functionals' single points, 4 runs (1 to 2 atoms): 29 to 291 s each on 8 vCPUs (AMD EPYC).", "relaxations with the treatment undone, on the learned potential PET-MAD-S (1.6): 24 s on 16 vCPUs (AMD EPYC 9755).", "HSE06 single points in our DFT code, from r²SCAN+rVV10's states, 2 runs (96 to 100 atoms): 635 to 641 s each on 32 vCPUs (Intel Xeon).", "basin hopping on the learned potentials PET-MAD-XS and PET-MAD-S (1.6), 2 runs (100 atoms): 1,190 to 1,430 s each on 16 vCPUs (AMD EPYC, Intel Xeon).", "random changes to structures, with no calculation, 2 runs: 7 s each on 4 vCPUs (AMD EPYC).", "relaxations with a learned potential, and not DFT, 3 runs (100 atoms): 2 to 17 s each on one shared H100.", "r²SCAN+rVV10 relaxations of a coverage's candidates in our DFT code, with other functionals' single points, 2 runs (100 atoms): 665 to 735 s each on 16 vCPUs (AMD EPYC, Intel Xeon 6975P-C).", "a look for atoms to remove, on the learned potential PET-MAD-S (1.6): 1 s on 16 vCPUs (AMD EPYC)."]}